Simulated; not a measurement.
{"formula": "Sc5Co6Al", "space_group": "Cmmm", "property": "electric field gradients and quadrupole couplings", "method": {"name": "r²SCAN", "program": "dft", "known_error": "In our tests on 74 crystals, none a known magnet or with a U, 83 quadrupole couplings lay typically 10% from the measured ones, but small ones can be far off, and in four salts with nearly degenerate d orbitals Fe's Mössbauer splittings were mostly 1.6 to 3 times too large."}, "notes": ["The gradients are for atoms at rest. Vzz is the tensor's principal value of largest size. A coupling is the size of eQVzz/h, for the isotope's tabulated quadrupole moment Q (Stone, IAEA, INDC(NDS)-0833, 2021). A site's number counts its element's sites in the structure's order.", "The gradients are those of the magnetic state, whose order, uneven filling of the orbitals or slight distortion can give a site a gradient or an asymmetry that the structure's symmetry forbids. Where it makes a site's atoms differ, the largest is given. An NQR line leaves out the hyperfine field of that order, which would split it.", "The remaining notes are on the crystal's structure and ground state.", "r²SCAN puts the magnetic metals Cr, Fe and Co too low in energy beside many of their compounds, so one that has been made can seem unstable, most of all where that element is among its competing phases.", "r²SCAN can give a metal moments that are too large, or that the real one lacks, and can choose the wrong order."], "caution": "Some of these results are doubtful; see the notes after them.", "structure": {"cell": {"a": 4.396, "b": 13.217, "c": 6.087}, "sites": [["Sc", "2a", 0, 0, 0], ["Sc", "4i", 0, 0.3328, 0], ["Sc", "4j", 0, 0.338, 0.5], ["Co", "4l", 0, 0.5, 0.256], ["Co", "8n", 0, 0.1635, 0.2562], ["Al", "2d", 0, 0, 0.5]], "relaxed_in": "r²SCAN", "starting_structure": "a calculated one from the Alexandria database"}, "values": {"sites": {"Sc1": {"Vzz_1e21_V_per_m2": -0.82, "asymmetry": 0.3, "isotope": "45Sc", "quadrupole_coupling_size_MHz": 4.38, "highest_NQR_line_MHz": 0.93}, "Sc2": {"Vzz_1e21_V_per_m2": 1.09, "asymmetry": 0.48, "isotope": "45Sc", "quadrupole_coupling_size_MHz": 5.82, "highest_NQR_line_MHz": 1.22}, "Sc3": {"Vzz_1e21_V_per_m2": 1.44, "asymmetry": 0.06, "isotope": "45Sc", "quadrupole_coupling_size_MHz": 7.64, "highest_NQR_line_MHz": 1.64}, "Co1": {"Vzz_1e21_V_per_m2": 1.9, "asymmetry": 0.07, "isotope": "59Co", "quadrupole_coupling_size_MHz": 19.3, "highest_NQR_line_MHz": 4.13}, "Co2": {"Vzz_1e21_V_per_m2": -1.67, "asymmetry": 0.96, "isotope": "59Co", "quadrupole_coupling_size_MHz": 16.9, "highest_NQR_line_MHz": 3.26}, "Al": {"Vzz_1e21_V_per_m2": 0.41, "asymmetry": 0.46, "Vzz_axis": "along c", "isotope": "27Al", "quadrupole_coupling_size_MHz": 1.44, "highest_NQR_line_MHz": 0.415}}}, "ground_state": {"method": "r²SCAN", "program": "dft", "energy_above_hull_meV_per_atom": 27, "magnetic_order": "antiferromagnetic"}, "notes_on_the_results": {"notes": ["By Löwdin's projections, Al's p orbital along the axis of Vzz holds 0.88 electrons, and the two across it 0.92 each on average. These counts move charge from anions to cations, so they compare only between sites with like neighbours, and to about 0.03 electron. In our tests an imbalance of under 0.2 electron followed the gradient poorly.", "At Sc1, Sc2, Sc3, Co1 and Co2, a coarser mesh of k-points may change the gradient by up to a quarter, or by 0.04 × 10²¹ V/m² where it is small.", "Where the asymmetry is near 1, Vzz's sign and axis say little."]}, "run_times": {"this_property": ["r²SCAN single point with electric field gradients, 2 runs (12 atoms, spin-polarised): 1.9 min (480 k-points) and 2.8 min (1,050 k-points) on 16 vCPUs (AMD EPYC).", "r²SCAN single point (12 atoms, 480 k-points, spin-polarised): 96 s on 16 vCPUs (AMD EPYC).", "Together these used 1.7 vCPU-hours."]}}